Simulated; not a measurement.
{"step": "N(CH3)2* + O* → CH3NCH2* + OH*", "face": "Cu(111)", "about": "Part of a network of reactions for the thermal atomic layer deposition of Cu on itself. The slab was cut from the crystal at rev-vdW-DF2's lattice (a = 3.608 Å), and is 6.2 Å thick, with its lowest 50% of atoms held. In rev-vdW-DF2's tests of this slab with Cl, CO and an adatom, a finer k-mesh than the energies' moved an energy of adsorption by up to 0.02 eV (1.4%), a wider cell (where the site was the same) by 0.03 eV (2.2%), and more held layers by 0.04 eV (3.0%), where the percentages are of those energies' mean size.", "method": "Plane-wave PAW DFT in our DFT code. rev-vdW-DF2 made the structures and vibrations, from starts that learned potentials proposed, and r²SCAN+rVV10, optB88-vdW and RPBE are single points on those structures. optB88-vdW is close kin to rev-vdW-DF2, so their agreement shows little, and RPBE has no dispersion, so it binds large fragments too weakly. A star marks what is adsorbed. Each fragment is alone in its cell on a clean face, where a film that grows is crowded and rough. Energies are electronic, with no zero-point energy unless they say so. The slab is Cu64, with its lowest 32 atoms held, in a cell of 0.90 nm² by 22.5 Å, with a dipole correction. Its k-mesh is 2×2 shifted for structures and 4×4 shifted for energies, which are extrapolated from a Gaussian smearing of 0.2 eV. Each energy had a search for lower electronic states. rev-vdW-DF2's also tested for a magnet, and the other methods have spin only where it found one. Wavenumbers are with the slab held still, so by the reduced mass the stretch of a bond to one of its atoms is too low, by up to about half where that atom is much the lighter. Reactants and products are each at their lowest found, and apart, from runs that aren't among those timed here. Atoms count as bonded within 1.22 times the sum of their covalent radii plus 0.1 Å, and hollows of different stacking aren't told apart.", "search": "The learned potential PET-MAD began 18 scans and 40 guesses with the bonds half made, and refined the lowest, which it also tried at 24 other places. Another learned potential climbed from 32 copies of the lowest tops. DFT tried 3 of the lowest paths, and a lower one may exist. Moves between sites and conformers are taken to be faster than the step. One calculator jumped between all these structures, which is the likely cause of any warning on its trajectory's energy.", "known_errors": ["Against 15 barriers of small molecules on Ru, Rh, Ir and NiAl, derived from measurements (three are those of functionals that match molecular beams, one of them RPBE), the mean absolute error was 0.41 eV (46% of the mean size) in rev-vdW-DF2, 0.50 (55%) in r²SCAN+rVV10, 0.35 (39%) in optB88-vdW and 0.16 (18%) in RPBE. On average rev-vdW-DF2 put the 7 from the gas 0.56 eV (77%) too low, the 5 splittings on the surface 0.29 eV (31%) too low and the 3 recombinations 0.28 eV (22%) too high. In rev-vdW-DF2, 29 differences between them of over 0.2 eV (0.87 on average) were 58% off, and 86% had the right sign. So rev-vdW-DF2 missed our pass mark (0.2 eV and 25%, with differences under 50% off and 85% right in sign). RPBE met it. Trends between faces are barely tested. No measured case had a halogen, a precursor or a large ligand, or was on Mo or a silicide.", "A random 162 steps were searched again on PET-MAD alone, about three times as hard and from another seed. In rev-vdW-DF2 its top was over 0.1 eV lower (about 14% of a typical barrier) in 24, and that much higher in 11. Only 10 of the lower ones were converged saddles that lead to the products, and those were at most 0.5 eV lower.", "As a test of the program alone, VASP made r²SCAN+rVV10 single points on the same structures for 1099 steps of smaller fragments without spin. Its barriers differed from our DFT code's by a mean 0.004 eV (0.6% of their mean size), and by at most 0.03."], "outcome": "The top is a saddle that was converged on DFT's forces, with a negative curvature along its mode. DFT relaxations from its two sides gave the structures before and after it. Those could stop at 0.05 eV/Å, so either may be a shelf and no true minimum.", "top_above_the_reactants_eV": {"rev-vdW-DF2": 0.78, "r²SCAN+rVV10": 0.97, "optB88-vdW": 0.8, "RPBE": 0.71, "range": "0.26 eV, 32% of their mean size (0.19 eV without RPBE)"}, "reaction_energy_eV": {"rev-vdW-DF2": -0.38, "r²SCAN+rVV10": -0.31, "optB88-vdW": -0.39, "RPBE": -0.54, "range": "0.23 eV, 57% of their mean size (0.08 eV without RPBE)", "signs": "agree"}, "rates": {"about": "By transition-state theory, at kT/h over the highest in free energy of the top and the two sides, with no tunnelling, diffusion or count of equivalent paths. Where two fragments meet, a constant is per site, and is to be multiplied by both coverages. The adsorbate's atoms vibrate harmonically on a rigid slab, with imaginary modes and those under 50 cm⁻¹ raised to that, which understates the entropy of what is loosely bound.", "°C": [200, 300, 400], "forward": {"rev-vdW-DF2_zero_point_change_to_the_top_eV": -0.14, "rev-vdW-DF2_prefactor_over_the_top_at_300_°C_per_s": "2.0e+13", "log10_rate_constant_per_s": {"rev-vdW-DF2": [6.5, 7.7, 8.6], "r²SCAN+rVV10": [4.5, 6.1, 7.2], "optB88-vdW": [6.2, 7.5, 8.4], "RPBE": [7.2, 8.3, 9.1], "range": [2.7, 2.2, 1.9], "range_without_RPBE": [2.0, 1.6, 1.4]}}, "backward": {"rev-vdW-DF2_zero_point_change_to_the_top_eV": -0.13, "rev-vdW-DF2_prefactor_over_the_top_at_300_°C_per_s": "9.7e+11", "log10_rate_constant_per_s": {"rev-vdW-DF2": [1.0, 2.9, 4.2], "r²SCAN+rVV10": [-0.2, 1.9, 3.4], "optB88-vdW": [0.7, 2.7, 4.0], "RPBE": [0.1, 2.2, 3.6], "range": [1.2, 1.0, 0.8], "range_without_RPBE": [1.2, 1.0, 0.8]}}}, "in_rev-vdW-DF2": {"apart": {"N(CH3)2*": "N to 2 Cu", "O*": "O to 3 Cu", "CH3NCH2*": "N to 1 Cu", "OH*": "O to 3 Cu"}, "along_the_path": {"before": {"eV_against_the_top_on_the_structures_mesh": -0.81, "parting_C1–H4_Å": 1.11, "forming_H4–O10_Å": 3.43, "bonded": "N to 2 Cu; O to 3 Cu"}, "top": {"eV_against_the_top_on_the_structures_mesh": 0.0, "parting_C1–H4_Å": 1.27, "forming_H4–O10_Å": 1.36, "bonded": "N to 1 Cu; O to 3 Cu"}, "after": {"eV_against_the_top_on_the_structures_mesh": -1.15, "parting_C1–H4_Å": 3.11, "forming_H4–O10_Å": 0.97, "bonded": "N to 1 Cu; O to 3 Cu"}}, "at_the_top": {"bonds_to_the_slab_Å": {"N5–Cu(s)": [1.95], "O10–Cu(s)": [1.93, 1.95, 1.98]}, "own_bonds_Å": {"C1–H4": 1.27, "C1–N5": 1.38, "N5–C6": 1.45}, "bader_charge_e": -0.95, "bader_charges_e": {"C1": 0.3, "N5": -0.98, "C6": 0.33, "O10": -0.98}, "work_function_eV": {"clean": 5.02, "with_it": 4.38}, "d_band_centre_of_the_bonded_atoms_when_clean_eV": -2.44, "largest_move_of_a_slab_atom_Å": 0.23, "wavenumbers_cm-1": "1134i 66 92 100 159 216 244 282 359 375 494 526 710 935 1027 1059 1071 1192 1253 1287 1369 1377 1409 1421 1436 2860 2871 2927 2970 2978", "structure_Å": "C1 0.00 0.00 2.81; H2 0.14 -0.11 3.90; H3 -0.48 0.95 2.51; H4 1.13 0.23 2.27; N5 -0.50 -1.10 2.16; C6 -0.44 -2.34 2.92; H7 0.60 -2.69 3.04; H8 -1.00 -3.14 2.40; H9 -0.87 -2.20 3.92; O10 1.98 0.41 1.23; Cu(s) -0.65 -1.09 0.21; Cu(s) 1.98 -1.12 0.05; Cu(s) 0.68 1.24 -0.02; Cu(s) 3.33 1.23 0.09"}}, "run_times": ["a search for a fragment's poses with the learned potential PET-MAD (73 atoms): 731 s on 16 vCPUs (Intel Xeon).", "a search for a step's saddles with the learned potential PET-MAD (74 atoms): 985 s on 16 vCPUs (AMD EPYC).", "rev-vdW-DF2 search for a saddle and its ends in our DFT code, with the learned potential PET-MAD choosing the steps (74 atoms): 918 s on 16 vCPUs (Intel Xeon).", "rev-vdW-DF2 relaxation of a slab in our DFT code (64 atoms): 33 s on 16 vCPUs (AMD EPYC).", "rev-vdW-DF2 single point on a slab in our DFT code, with a search for lower electronic states, 3 runs (64 to 74 atoms): 61 to 339 s each on 16 vCPUs (AMD EPYC, Intel Xeon).", "r²SCAN+rVV10 single point on a slab in our DFT code, with a search for lower electronic states, 2 runs (64 to 74 atoms): 156 to 505 s each on 16 vCPUs (AMD EPYC, Intel Xeon).", "optB88-vdW single point on a slab in our DFT code, with a search for lower electronic states, 2 runs (64 to 74 atoms): 51 to 74 s each on 16 vCPUs (AMD EPYC).", "RPBE single point on a slab in our DFT code, with a search for lower electronic states, 2 runs (64 to 74 atoms): 42 to 124 s each on 16 vCPUs (AMD EPYC, Intel Xeon).", "searches for saddles and their ends with a learned potential, and not DFT (74 atoms): 16 s on one shared H100.", "rev-vdW-DF2 force constants of an adsorbate by finite differences in our DFT code, 2 runs (74 atoms): 538 to 739 s each on 16 vCPUs (AMD EPYC, Intel Xeon)."]}